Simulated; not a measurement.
{"formula": "Li3BN2", "space_group": "P2_1/c", "property": "point defect", "of": {"defect": "O on N's site", "site": ["N", "4e", 0.4938, 0.2032, 0.1338]}, "method": {"name": "HSE06 supercell at one k-point, with the atoms held where r²SCAN left them after a search in PBEsol, and corrected for its size", "program": "VASP 6.6.1, with our DFT code for the band gap and the permittivities, and pydefect 0.10.1 for the correction"}, "notes": ["Charges from +1 to −1 were calculated, in a supercell of 96 atoms whose images lie 9.7 Å apart. There, at one mean-value k-point, away from Γ, VASP relaxed eleven defect structures with PBEsol, and then, with r²SCAN, the best at each charge that the defect held. A relaxation stops, often at its first step in the second functional, once it is predicted to gain under 4 meV more in the first or 8 meV in the second, and that gain is counted. One that runs out of steps may have up to 50 meV left. The size correction (after Kumagai and Oba) uses a static permittivity of 7.7 to 11.2 by axis. Of two sites it is on the one that is lowest at a charge of +1, by 0.14 eV in PBEsol. Its other charges were started only there, and on another site its levels may differ.", "Only the nearest neighbours are listed, so longer bonds may be left out.", "The remaining notes are on the crystal's structure and ground state.", "The gap in r²SCAN is typically 20 to 30% too narrow, by our tests."], "caution": "Some of these results are doubtful; see the notes after them.", "values": {"host_band_gap_eV": 4.7, "stable_charges": [1, 0, -1], "transition_levels": [{"charges": "+1/0", "above_valence_band_eV": 3.4, "below_conduction_band_eV": 1.3}, {"charges": "0/-1", "above_valence_band_eV": 3.55, "below_conduction_band_eV": 1.15}]}, "structure": {"cell": {"a": 5.105, "b": 7.039, "c": 6.722, "beta": 112.85}, "sites": [["Li", "4e", 0.2428, 0.2078, 0.3136], ["Li", "4e", 0.2487, 0.5126, 0.1247], ["Li", "4e", 0.2503, 0.5167, 0.5012], ["B", "4e", 0.2851, 0.6803, 0.8239], ["N", "4e", 0.0652, 0.5618, 0.7813], ["N", "4e", 0.4938, 0.2032, 0.1338]], "relaxed_in": "r²SCAN", "starting_structure": "a calculated one from the Materials Project"}, "ground_state": {"method": "r²SCAN", "program": "our DFT code", "energy_above_hull_meV_per_atom": 0, "magnetic_order": "none"}, "notes_on_the_results": {"notes": ["VASP then ran HSE06 on three of the defect's structures and on the perfect cell, with the atoms held. Those are the states that were stable in r²SCAN or might become so, and the hybrid hasn't tested any other charge. The valence-band top is the perfect cell's highest level, moved by r²SCAN's step from its k-point to the true top, and the gap of 4.7 eV is HSE06's by our DFT code.", "As the Fermi level rises through the gap, the defect's charge goes from +1 to 0, then −1. (+1/0) lies 3.40 eV above the valence-band top and 1.30 eV below the conduction-band bottom. (0/−1) lies 3.55 eV above the valence-band top and 1.15 eV below the conduction-band bottom.", "Counting from the valence-band top, the study from r²SCAN's energies, in the same gap, has (+1/0) at 3.36 eV; (0/−1) at 3.68 eV.", "At a charge of +1, it has 1 B at 1.30 Å and 1 Li at 1.98 Å, where N had 1 B at 1.33 Å and 1 Li at 1.97 Å. At a charge of 0, with one unpaired electron and 68% of the atoms' spin on one B, one N and one O, it has 1 B at 1.37 Å and 3 Li at 1.90 to 2.03 Å, where N had 1 B at 1.33 Å and 2 Li at 1.97 to 2.12 Å, and lies 0.3 Å off the site. At a charge of −1, it has 1 B at 1.46 Å and 5 Li at 1.84 to 2.18 Å, where N had 1 B at 1.33 Å and 3 Li at 1.97 to 2.13 Å, and lies 0.3 Å off the site.", "The charge 0 is stable by only 0.07 eV, which is within this method's error, so it may not be stable at all. HSE06 often makes so wide a gap too narrow, by a few tenths of an eV or, in the widest, by over 2 eV, so levels may lie further from one edge or both than is given, and one just inside the true gap may be missed."], "on_the_method": {"known_error": "Twenty donors' levels were 0.13 eV from measured ones on average, but the eight deeper than 0.1 eV were 0.3 off and the worst 1.2."}}, "run_times": {"this_property": ["Our DFT code, r²SCAN single point (24 atoms, 48 k-points): 10 s on 4 vCPUs (Intel Xeon).", "Our DFT code, HSE06 single point with band energies (24 atoms, 24 k-points, bands at 3 k-points): 40 s on 16 vCPUs (AMD EPYC).", "Our DFT code, r²SCAN single point with band energies (24 atoms, 90 k-points, bands at 4 k-points): 18 s on 4 vCPUs (AMD EPYC).", "Our DFT code, r²SCAN DFPT Γ-point phonons, permittivity and Born charges with their ground state (24 atoms, 48 k-points, further k-points of its own for the field's response): 36 s on 16 vCPUs (AMD EPYC).", "pydefect, finite-size charge corrections, 12 runs: 2 to 3 s each on 4 vCPUs, summing to 28 s.", "Its runs, timed or not, include those on the perfect crystal, and the semilocal search for the defect's structures."]}}